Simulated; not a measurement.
{"film": "amorphous InGaZnO₄ of low density (4.75 g/cm³)", "defect": "one added H", "series": "Added H atoms in amorphous InGaZnO₄ of low density (4.75 g/cm³), from site to site", "method": "Plane-wave PAW DFT in our DFT code, at the one k-point (¼, ¼, ¼) and at the film's own fixed lattice. r²SCAN found the structures, with the middle of a smooth cutoff at 330 eV in the searches and then at 540 eV. HSE06, DD-PBE0 and HISS are single points at those structures, at 510 eV. DD-PBE0 has 1/ε∞ = 0.337 of exact exchange, by the film's calculated ε∞, and HISS is a double range-separated hybrid. An even number of electrons was relaxed without spin, and then tested for a lower magnetic state in r²SCAN, but in the hybrids only at saddles with a narrow gap. \"HSE06, relaxed\" is no single point, but has each structure converged again in HSE06. At each charge DFT relaxed starting structures about the site, and for a full shell that stayed there a learned potential proposed more. The lowest form at the site was taken, which needn't be the lowest in the cell. Where hops were searched, it then settled, step by step, into any lower minimum that it reaches with its electrons kept, either over less than 0.2 eV or, if that minimum is no hop away, by a way no higher than its lowest hop. Values are for the settled form unless they say otherwise. H was searched throughout one sphere, of radius 3.5 Å about an O, so its forms lie at different places. At +1 it's a hydroxyl. At −1 it was searched as H⁻ on metal, and separately as a hydroxyl beside two electrons that metals trap within 4.2 Å of the H, and a level takes the lower of those in each method unless it says otherwise. That second search mostly began by drawing two metals together as the O between them made way. It had no learned potential, hops or settling, so how fast its form arises is unknown, and charge 0 wasn't started from it. A hop moves an O or H by over 1.5 Å to another site, or changes what an H is bonded to. It keeps any trapped electrons at every minimum and saddle on its way, and in r²SCAN has a barrier back of at least 0.15 eV. Its barrier is r²SCAN's highest saddle over the start, with no zero-point energy or correction for images. Where it has several, those within 0.1 eV of that one were tested too, and some lower ones, as where its prefactor is large. Its rate adds the waiting time over any of them that lengthens the wait by a quarter or more in some method. An untested one may still be the slowest. A rate is along that one way, and counts no time in any minimum but the start. A hop's end may fall further. A single hop may be undone, so these aren't the activation energies of diffusion. Climbing-image nudged elastic bands (NEBs) ran towards the likeliest neighbouring minima. A saddle was sought at each hump, and any that converged was relaxed down both sides, until saddles, or NEBs with no hump, joined the two ends, or a few rounds had run. The lowest hops found are given, with each sort of end in turn. Rates are from harmonic transition-state theory with quantum modes and no thermal expansion, times Skodje and Truhlar's tunnelling factor for a parabolic barrier. A prefactor is one saddle's rate divided by exp(−barrier/kT), so it includes the zero-point energy, which the barrier leaves out. Every method's rate has r²SCAN's prefactor, in which any other mode within 15 cm⁻¹ of zero counts as 15. The modes are the whole cell's, at the lower cutoff. Structures and charges are r²SCAN's. In, Ga and Zn count as bonded to O within 2.65, 2.35 and 2.5 Å, and to H within 2.45, 2.2 and 2.25. A bond to O is broken or made if it passes that by 0.15 Å on both sides. Coordinates are in Å from the O, the vacant site, the H or the middle of two H.", "film's_making": "The film is modelled by 8 cubic, periodic and stoichiometric cells of 168 atoms, with no surface and no hydrogen of their own. A learned potential cooled each from a melt, at 10 K/ps from 1,900 to 700 K, in a swollen box that it then released, which left it less dense, with wider voids. r²SCAN relaxed the cells to zero pressure, though a cube keeps a shear stress of about 1 GPa, and aged them: it put a vacancy (neutral, and +2) or a proton at each O, or a hydride beside each metal atom, relaxed, undid that and relaxed again, and kept any form that was over 0.04 eV lower with no O–O or metal–metal bond. A wider search can still find lower ones. A sputtered or ALD film isn't made so, and its structure may differ.", "known_errors": "At 34 sites r²SCAN's search was repeated with twice the effort and another seed. Of their 50 lowest barriers, 37 stayed within 0.05 eV. The rest moved by a median of 24%, and three several-fold, mostly as the defect began in another form. At the full cutoff and with opposite finite differences, 12 hops' r²SCAN prefactors moved by 0.08 of a decade (root mean square; 20%), but the harmonic approximation itself wasn't tested. Converged again in cells eight times as large, in r²SCAN at the lower cutoff, 61 barriers moved by 0.10 eV (root mean square; 12% of their mean), and most where the defect rearranges the film widely. Nine more had saddles whose filled level lay over r²SCAN's conduction edge or within 0.3 eV of it, and at least four of those ionised. Even with their electrons kept at the defect, the nine fell by 25% on average (17% in HSE06 at those structures), and two by over 75%. At the same structures, 31 r²SCAN barriers differed in VASP by 0.05 eV (root mean square; 6%). Against the RPA at the same structures, 36 barriers of defects with H were on average 12% lower in r²SCAN, and 7 to 8% in HSE06 and DD-PBE0, while HISS's scattered by 12%. For 24 of bare vacancies, the root mean square difference was 5% in HSE06 and DD-PBE0, 10% in r²SCAN and 14% in HISS. ", "lab_check": "We found no measurement of single hops in a film, or of H⁻'s, so only H⁺'s long-range diffusion was tested. For H⁺ in crystalline In₂O₃, HSE06's diffusivity at 450 °C was 6 times the measured one, within our bar of 30 times, but its activation energy was 44% (0.21 eV) too high, which misses our bar of 25%. In amorphous InGaZnO₄, HSE06's diffusivity (a geometric mean of eight cells) was off from four measured ones by a factor of 12 (from the logarithms' root mean square), within the bar of 30, being about 12 times too low at 100 °C and 19 times too high at 400. Its activation energy was 54% (0.44 eV) over the slope through those four, which misses the bar of 25%, and the other methods' were 46 to 68% over. The search was widened after the first comparison, in which HSE06 had a factor of 14 and 61%. The four are from one study, by way of a later paper's figure, of films rich in H whose ratio we took to be 1:1:1, and don't lie on one line: deuterium's slope up to 200 °C is 0.89 eV, and H's from 300 °C is 1.29. In crystalline ZnO, where we set no bar as measured slopes disagree, HSE06's diffusivity at 300 °C was about 85 times two measured ones, which traps may lower. Models of films' anneals and transistors' drift that were built on like calculations have missed their tests against measurements.", "cell": {"atoms": "In24 Ga24 Zn24 O96", "side_Å": 13.92, "film's_density_g/cm³": 4.75}, "site": "cell 1, site 143, an O that was chosen at random, apart from its cell's others", "charges": [{"charge": "+1", "start": {"hydrogen_is": "a hydroxyl", "hydrogen": [{"nearest_O_Å": 0.967, "next_O_Å": 2.39, "between_those_O_Å": 2.82, "nearest_O's_metals": "Ga at 1.91 Å (4 O), In at 2.14 Å (5 O)", "Bader_charge_e": 0.57}]}, "search": "26 relaxations at neighbouring places, 39 NEBs and 46 saddles", "hops": [{"hop": "the proton moves to another O", "saddles_on_the_way": 1, "H_moves_Å": [2.17], "film's_change": {"furthest_move": "Zn by 0.89 Å", "move_over_0.5_Å": "1 Zn", "bonds_broken": "1 Zn–O", "bonds_made": "1 Zn–O"}, "saddle": {"its_unstable_mode_moves_most": "H", "hydrogen": [{"nearest_O_Å": 1.176, "next_O_Å": 1.29, "between_those_O_Å": 2.37, "nearest_O's_metals": "Zn at 2.05 Å (4 O), In at 2.13 Å (5 O), In at 2.27 Å (5 O)", "Bader_charge_e": 0.61}], "atoms_within_3.5_Å_of_the_moving_H_xyz": "H 0.00 0.00 0.00; O -0.58 -0.87 -0.54; O 0.56 0.42 1.09; In 0.67 -1.64 1.19; In -2.50 0.04 -0.60; Ga 2.18 1.28 1.32; O 2.13 -1.85 -0.55; O 1.21 0.69 -2.55; O -1.79 1.89 -1.43; Zn -1.27 -2.60 -1.40; Ga 2.25 -0.78 -2.17; O -3.05 -0.92 1.24", "imaginary_wavenumber_cm⁻¹": 1008}, "end": {"hydrogen_is": "a hydroxyl", "hydrogen": [{"nearest_O_Å": 0.985, "next_O_Å": 1.9, "between_those_O_Å": 2.88, "nearest_O's_metals": "Zn at 2.11 Å (4 O), In at 2.21 Å (5 O), In at 2.25 Å (5 O)", "Bader_charge_e": 0.61}]}, "end_over_the_start_eV": {"r²SCAN": 0.11, "HSE06": 0.13, "DD-PBE0": 0.21, "HISS": 0.21, "HSE06, relaxed": 0.12}, "barrier_eV": {"r²SCAN": 0.72, "HSE06": 0.73, "DD-PBE0": 0.78, "HISS": 0.82, "HSE06, relaxed": 0.73}, "barrier's_range_across_methods": {"eV": 0.1, "percent_of_their_mean": 13}, "zero-point_change_eV": -0.13, "rates": {"100 °C": {"prefactor_THz": 1800.0, "log10_of_the_rate_per_second": {"r²SCAN": 5.5, "HSE06": 5.3, "DD-PBE0": 4.7, "HISS": 4.2, "HSE06, relaxed": 5.4}, "range_in_decades": 1.3, "H's_rate_over_D's": 5.4}, "250 °C": {"prefactor_THz": 420.0, "log10_of_the_rate_per_second": {"r²SCAN": 7.7, "HSE06": 7.6, "DD-PBE0": 7.1, "HISS": 6.7, "HSE06, relaxed": 7.6}, "range_in_decades": 0.9, "H's_rate_over_D's": 3.2}, "400 °C": {"prefactor_THz": 210.0, "log10_of_the_rate_per_second": {"r²SCAN": 8.9, "HSE06": 8.8, "DD-PBE0": 8.5, "HISS": 8.2, "HSE06, relaxed": 8.9}, "range_in_decades": 0.7, "H's_rate_over_D's": 2.5}}}, {"hop": "the proton moves to another O", "saddles_on_the_way": 2, "H_moves_Å": [2.57], "film's_change": {"furthest_move": "In by 2.09 Å", "move_over_0.5_Å": "1 In, 5 Zn and 6 O", "bonds_broken": "2 In–O and 4 Zn–O", "bonds_made": "2 In–O and 4 Zn–O"}, "saddle": {"its_unstable_mode_moves_most": "H", "hydrogen": [{"nearest_O_Å": 1.154, "next_O_Å": 1.41, "between_those_O_Å": 2.56, "nearest_O's_metals": "Ga at 1.95 Å (4 O), In at 2.27 Å (5 O), In at 2.34 Å (5 O)", "Bader_charge_e": 0.62}], "atoms_within_3.5_Å_of_the_moving_H_xyz": "H 0.00 0.00 0.00; O 0.95 -0.50 -0.43; O -1.19 0.65 0.38; Ga 2.71 0.24 -0.05; In 0.53 -0.03 -2.69; Zn 0.71 2.65 0.43; In 0.97 -2.76 -0.58; In -2.00 1.90 -1.22; O 2.30 1.97 -0.53; O -0.18 -2.12 -2.26; In -2.92 -0.67 0.90; O -1.45 0.52 -2.73; O -2.17 -2.29 -0.23; In -2.26 -1.29 -2.12; O -0.54 3.36 -0.76", "imaginary_wavenumber_cm⁻¹": 796}, "end": {"hydrogen_is": "a hydroxyl", "hydrogen": [{"nearest_O_Å": 0.967, "next_O_Å": 2.98, "between_those_O_Å": 3.74, "nearest_O's_metals": "In at 2.24 Å (5 O), In at 2.27 Å (5 O), In at 2.59 Å (5 O)", "Bader_charge_e": 0.57}]}, "end_over_the_start_eV": {"r²SCAN": 0.33, "HSE06": 0.27, "DD-PBE0": 0.09, "HISS": 0.04}, "barrier_eV": {"r²SCAN": 1.36, "HSE06": 1.43, "DD-PBE0": 1.43, "HISS": 1.52, "HSE06, relaxed": 1.42}, "barrier's_range_across_methods": {"eV": 0.16, "percent_of_their_mean": 11}, "zero-point_change_eV": -0.07, "other_saddles_that_slow_it": [{"over_r²SCAN's_highest_eV": {"r²SCAN": -0.07, "HSE06": -0.18, "DD-PBE0": -0.22, "HISS": -0.27}, "imaginary_wavenumber_cm⁻¹": 69, "zero-point_change_eV": 0.04, "prefactor_THz": {"100 °C": 0.24, "250 °C": 0.3, "400 °C": 0.33}}], "rates": {"100 °C": {"prefactor_THz": 5.4, "log10_of_the_rate_per_second": {"r²SCAN": -6.2, "HSE06": -6.6, "DD-PBE0": -6.6, "HISS": -7.8, "HSE06, relaxed": -6.5}, "range_in_decades": 1.6, "H's_rate_over_D's": 2.0}, "250 °C": {"prefactor_THz": 1.9, "log10_of_the_rate_per_second": {"r²SCAN": -1.2, "HSE06": -1.5, "DD-PBE0": -1.6, "HISS": -2.4, "HSE06, relaxed": -1.5}, "range_in_decades": 1.2, "H's_rate_over_D's": 1.8}, "400 °C": {"prefactor_THz": 1.1, "log10_of_the_rate_per_second": {"r²SCAN": 1.5, "HSE06": 1.3, "DD-PBE0": 1.3, "HISS": 0.6, "HSE06, relaxed": 1.3}, "range_in_decades": 0.9, "H's_rate_over_D's": 1.7}}, "notes": ["At the end, relaxing in HSE06 led to another structure, with a move of 0.6 Å, so that has no value.", "Its rates, and H's over D's (in r²SCAN), count the other saddle given too, while the barrier and the prefactor beside them are those of r²SCAN's highest alone. A height over it is from single points at both saddles, as the search left them, with spin tested only at a narrow gap. Relaxed HSE06 takes HSE06's."]}, {"hop": "the proton moves to another O", "saddles_on_the_way": 3, "H_moves_Å": [1.92], "film's_change": {"furthest_move": "In by 2.05 Å", "move_over_0.5_Å": "5 In, 13 O, 6 Zn and 2 Ga", "bonds_broken": "3 In–O, 1 Ga–O and 4 Zn–O", "bonds_made": "3 In–O, 1 Ga–O and 4 Zn–O"}, "saddle": {"its_unstable_mode_moves_most": "H", "hydrogen": [{"nearest_O_Å": 1.133, "next_O_Å": 1.41, "between_those_O_Å": 2.46, "nearest_O's_metals": "Ga at 1.93 Å (4 O), In at 2.23 Å (6 O), In at 2.28 Å (5 O)", "Bader_charge_e": 0.62}], "atoms_within_3.5_Å_of_the_moving_H_xyz": "H 0.00 0.00 0.00; O 1.00 0.14 -0.51; O -1.12 -0.79 0.30; In 0.85 -2.09 -0.44; O -0.23 -1.48 -2.28; In -2.10 -0.68 -1.63; In 0.47 0.72 -2.65; Ga 2.69 0.92 -0.04; O -1.82 2.06 0.85; O -1.49 1.22 -2.34; In -2.87 0.12 1.23", "imaginary_wavenumber_cm⁻¹": 749}, "end": {"hydrogen_is": "a hydroxyl", "hydrogen": [{"nearest_O_Å": 0.974, "next_O_Å": 2.22, "between_those_O_Å": 2.93, "nearest_O's_metals": "In at 2.19 Å (5 O), In at 2.23 Å (5 O)", "Bader_charge_e": 0.59}]}, "end_over_the_start_eV": {"r²SCAN": 0.72, "HSE06": 0.68, "DD-PBE0": 0.49, "HISS": 0.46, "HSE06, relaxed": 0.67}, "barrier_eV": {"r²SCAN": 1.58, "HSE06": 1.65, "DD-PBE0": 1.58, "HISS": 1.65, "HSE06, relaxed": 1.64}, "barrier's_range_across_methods": {"eV": 0.08, "percent_of_their_mean": 5}, "zero-point_change_eV": -0.03, "rates": {"100 °C": {"prefactor_THz": 1.6, "log10_of_the_rate_per_second": {"r²SCAN": -9.1, "HSE06": -10.0, "DD-PBE0": -9.2, "HISS": -10.1, "HSE06, relaxed": -10.0}, "range_in_decades": 1.0, "H's_rate_over_D's": 4.0}, "250 °C": {"prefactor_THz": 0.73, "log10_of_the_rate_per_second": {"r²SCAN": -3.3, "HSE06": -4.0, "DD-PBE0": -3.4, "HISS": -4.0, "HSE06, relaxed": -3.9}, "range_in_decades": 0.7, "H's_rate_over_D's": 2.8}, "400 °C": {"prefactor_THz": 0.47, "log10_of_the_rate_per_second": {"r²SCAN": -0.1, "HSE06": -0.6, "DD-PBE0": -0.2, "HISS": -0.7, "HSE06, relaxed": -0.6}, "range_in_decades": 0.6, "H's_rate_over_D's": 2.3}}}], "notes": ["The search ended while the defect was still finding lower forms, so few of this one's hops were tried."]}, {"charge": "−1", "start": {"hydrogen_is": "H on metal", "hydrogen": [{"nearest_O_Å": 2.682, "its_metals": "Ga at 1.61 Å (3 O), In at 2.21 Å (5 O)", "Bader_charge_e": -0.44}]}, "search": "22 relaxations at neighbouring places, 17 NEBs and 26 saddles", "ionising": "It can give electrons to the conduction band, as it becomes a hydroxyl. In r²SCAN the lowest such way found has its top 0.79 eV over the start. That is only an upper bound, and has no rate, since the band lies well over its true edge at this k-point.", "hops": [{"hop": "H moves among the metals", "saddles_on_the_way": 3, "H_moves_Å": [3.45], "film's_change": {"furthest_move": "O by 1.44 Å", "move_over_0.5_Å": "2 O, 1 Ga, 1 In and 1 Zn", "bonds_broken": "3 In–O", "bonds_made": "1 In–O and 1 Ga–O"}, "saddle": {"its_unstable_mode_moves_most": "H", "hydrogen": [{"nearest_O_Å": 2.101, "its_metals": "In at 1.75 Å (4 O), Zn at 2.16 Å (4 O)", "Bader_charge_e": -0.35}], "atoms_within_3.5_Å_of_the_moving_H_xyz": "H 0.00 0.00 0.00; In 0.45 -0.06 -1.69; O 0.29 0.57 2.00; Zn 0.58 1.97 0.66; Zn -1.60 0.56 1.95; O 1.72 1.80 -1.03; O -1.07 -1.46 -2.05; Zn -2.38 -1.29 -0.79; O -0.71 1.44 -2.63; O -2.96 -0.33 0.94", "imaginary_wavenumber_cm⁻¹": 202}, "end": {"hydrogen_is": "H on metal", "hydrogen": [{"nearest_O_Å": 2.476, "its_metals": "Zn at 1.77 Å (4 O), In at 2.08 Å (4 O), Zn at 2.17 Å (3 O)", "Bader_charge_e": -0.46}]}, "end_over_the_start_eV": {"r²SCAN": 0.25, "HSE06": 0.2, "DD-PBE0": 0.31, "HISS": 0.42, "HSE06, relaxed": 0.19}, "barrier_eV": {"r²SCAN": 0.64, "HSE06": 0.59, "DD-PBE0": 0.7, "HISS": 0.79, "HSE06, relaxed": 0.59}, "barrier's_range_across_methods": {"eV": 0.21, "percent_of_their_mean": 31}, "zero-point_change_eV": -0.1, "other_saddles_that_slow_it": [{"over_r²SCAN's_highest_eV": {"r²SCAN": -0.23, "HSE06": -0.19, "DD-PBE0": -0.14, "HISS": -0.13}, "imaginary_wavenumber_cm⁻¹": 83, "zero-point_change_eV": -0.08, "prefactor_THz": {"100 °C": 56.0, "250 °C": 38.0, "400 °C": 32.0}}, {"over_r²SCAN's_highest_eV": {"r²SCAN": -0.27, "HSE06": -0.21, "DD-PBE0": -0.2, "HISS": -0.21}, "imaginary_wavenumber_cm⁻¹": 104, "zero-point_change_eV": -0.05, "prefactor_THz": {"100 °C": 15.0, "250 °C": 12.0, "400 °C": 11.0}}], "rates": {"100 °C": {"prefactor_THz": 510.0, "log10_of_the_rate_per_second": {"r²SCAN": 6.1, "HSE06": 6.6, "DD-PBE0": 5.2, "HISS": 3.9, "HSE06, relaxed": 6.8}, "range_in_decades": 2.8, "H's_rate_over_D's": 1.5}, "250 °C": {"prefactor_THz": 350.0, "log10_of_the_rate_per_second": {"r²SCAN": 8.4, "HSE06": 8.7, "DD-PBE0": 7.5, "HISS": 6.7, "HSE06, relaxed": 8.7}, "range_in_decades": 2.1, "H's_rate_over_D's": 1.3}, "400 °C": {"prefactor_THz": 300.0, "log10_of_the_rate_per_second": {"r²SCAN": 9.6, "HSE06": 9.7, "DD-PBE0": 8.8, "HISS": 8.1, "HSE06, relaxed": 9.8}, "range_in_decades": 1.7, "H's_rate_over_D's": 1.2}}, "notes": ["Its rates, and H's over D's (in r²SCAN), count the other saddles given too, while the barrier and the prefactor beside them are those of r²SCAN's highest alone. A height over it is from single points at both saddles, as the search left them, with spin tested only at a narrow gap. Relaxed HSE06 takes HSE06's."]}, {"hop": "H moves among the metals", "saddles_on_the_way": 1, "H_moves_Å": [2.95], "film's_change": {"furthest_move": "Ga by 1.07 Å", "move_over_0.5_Å": "1 Ga, 1 O and 1 In", "bonds_broken": "2 In–O", "bonds_made": "1 Ga–O and 1 Zn–O"}, "saddle": {"its_unstable_mode_moves_most": "H", "hydrogen": [{"nearest_O_Å": 2.536, "its_metals": "In at 1.91 Å (5 O), In at 2.36 Å (5 O)", "Bader_charge_e": -0.45}], "atoms_within_3.5_Å_of_the_moving_H_xyz": "H 0.00 0.00 0.00; In -0.63 1.71 -0.54; In -0.99 -0.95 -1.92; O 0.50 0.88 -2.32; O -2.22 0.57 -1.33; O -1.38 2.41 1.39; O -2.23 -2.41 -0.91", "imaginary_wavenumber_cm⁻¹": 197}, "end": {"hydrogen_is": "H on metal", "hydrogen": [{"nearest_O_Å": 2.901, "its_metals": "In at 1.74 Å (4 O)", "Bader_charge_e": -0.37}]}, "end_over_the_start_eV": {"r²SCAN": 0.04, "HSE06": 0.05, "DD-PBE0": 0.09, "HISS": 0.13, "HSE06, relaxed": 0.04}, "barrier_eV": {"r²SCAN": 0.74, "HSE06": 0.81, "DD-PBE0": 0.91, "HISS": 1.04, "HSE06, relaxed": 0.81}, "barrier's_range_across_methods": {"eV": 0.3, "percent_of_their_mean": 35}, "zero-point_change_eV": -0.12, "rates": {"100 °C": {"prefactor_THz": 300.0, "log10_of_the_rate_per_second": {"r²SCAN": 4.5, "HSE06": 3.5, "DD-PBE0": 2.1, "HISS": 0.4, "HSE06, relaxed": 3.6}, "range_in_decades": 4.1, "H's_rate_over_D's": 1.7}, "250 °C": {"prefactor_THz": 160.0, "log10_of_the_rate_per_second": {"r²SCAN": 7.1, "HSE06": 6.4, "DD-PBE0": 5.4, "HISS": 4.2, "HSE06, relaxed": 6.4}, "range_in_decades": 2.9, "H's_rate_over_D's": 1.5}, "400 °C": {"prefactor_THz": 120.0, "log10_of_the_rate_per_second": {"r²SCAN": 8.6, "HSE06": 8.0, "DD-PBE0": 7.2, "HISS": 6.3, "HSE06, relaxed": 8.0}, "range_in_decades": 2.3, "H's_rate_over_D's": 1.3}}}]}], "note_on_the_runs": "A run of rough relaxations has up to four, with the time of all and the steps of the longest.", "run_times": ["rough r²SCAN relaxations of a search, in our DFT code, 10 runs (169 atoms): 157 to 670 s each on 8 vCPUs (AMD EPYC).", "rough r²SCAN bands, with their saddles and descents, in our DFT code, 56 runs (169 atoms): 127 to 2,509 s each on 8 vCPUs (AMD EPYC, Intel Xeon).", "rough r²SCAN relaxations of a search, in our DFT code, 3 runs (169 atoms): 282 to 647 s each on 4 vCPUs (AMD EPYC).", "r²SCAN saddle search and single point, in our DFT code, 6 runs (169 atoms): 261 to 802 s each on 8 vCPUs (AMD EPYC, Intel Xeon).", "single points in HSE06, DD-PBE0, HISS, with the search for lower states, in our DFT code, 5 runs (169 atoms): 42 to 72 s each on one H100.", "HSE06 saddle search and single point, in our DFT code, 2 runs (169 atoms): 38 to 49 s each on one H100.", "r²SCAN relaxation and single point, in our DFT code, 5 runs (169 atoms): 188 to 369 s each on 8 vCPUs (AMD EPYC).", "HSE06 relaxation and single point, in our DFT code, 3 runs (169 atoms): 26 to 31 s each on one H100.", "the whole cell's rough r²SCAN force constants, by finite differences, in our DFT code, 6 runs (169 atoms): 201 to 267 s each on one H100.", "single points in HSE06, DD-PBE0, HISS, with the search for lower states, in our DFT code, 5 runs (169 atoms): 41 to 59 s each on one H200.", "HSE06 saddle search and single point, in our DFT code, 3 runs (169 atoms): 35 to 40 s each on one H200.", "the whole cell's rough r²SCAN force constants, by finite differences, in our DFT code, 4 runs (169 atoms): 207 to 237 s each on one H200.", "HSE06 relaxation and single point, in our DFT code, 2 runs (169 atoms): 28 to 29 s each on one H200.", "single points in r²SCAN, HSE06, DD-PBE0, HISS, with the search for lower states, in our DFT code, 5 runs (169 atoms): 44 to 68 s each on one H100."]}